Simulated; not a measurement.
{"formula": "SrO", "space_group": "Fm-3m", "property": "the elastic constants, and the bulk, shear and Young's moduli, in HSE06+D3", "method": {"name": "small strains in HSE06, starting from the crystal as relaxed in HSE06+D3", "program": "dft", "run_in": "HSE06+D3", "as_run": ["The DFT code strained the relaxed crystal in HSE06+D3. Its stresses are corrected for a coarse k-mesh by runs of r²SCAN+rVV10."], "in_general": "The crystal is relaxed in HSE06, with D3 dispersion if its ground state is in HSE06+D3 or has layers, chains or molecules, and strained slightly along each independent direction, in its magnetic order. Each cell's atoms are relaxed on a coarse k-mesh, and r²SCAN's change of stress on a fine one corrects for that, except in magnetic, correlated or nearly gapless insulators. The moduli are Hill's means at 0 K. The DFT code relaxes the crystal and each strained cell's atoms, and gives the stresses. Our own scripts combine them and fit the constants."}, "notes": ["The DFT code strained the relaxed crystal in HSE06+D3. Its stresses are corrected for a coarse k-mesh by runs of r²SCAN+rVV10."], "structure": {"cell": {"a": 5.089}, "sites": [["Sr", "4a", 0, 0, 0], ["O", "4b", 0.5, 0.5, 0.5]], "relaxed_in": "HSE06+D3", "starting_structure": "a measured one from the Crystallography Open Database"}, "values": {"bulk_modulus_in_HSE06+D3_in_GPa": 102, "shear_modulus_in_HSE06+D3_in_GPa": 64, "Young's_modulus_in_HSE06+D3_in_GPa": 159}, "notes_on_the_results": {"notes": ["Elastic constants in GPa (atoms relaxed under strains of about 1%): C₁₁ = 205, C₁₂ = 50.1, C₄₄ = 56.7.", "A polycrystal, by Hill's mean: bulk modulus 102 GPa, shear modulus 64.2 GPa, Young's modulus 159 GPa, Poisson's ratio 0.24.", "Held at the hybrid's lattice and not its own, and with its atoms relaxed, r²SCAN+rVV10 gives a bulk modulus of 111 GPa and a shear modulus of 65.0 GPa."]}, "run_times": {"this_calculation": ["r²SCAN+rVV10 relaxation in a fixed cell for the elastic constants, 3 runs (2 atoms, 8×8×8 k-mesh, 1 step): 2 to 4 s each on 4 vCPUs (Intel Xeon), summing to 10 s.", "HSE06+D3 relaxation in a fixed cell for the elastic constants, 2 runs (2 atoms, 5×5×5 k-mesh, 1 step): 3 to 4 s each on 16 vCPUs (Intel Xeon).", "r²SCAN+rVV10 single point for the elastic constants, 4 runs (2 atoms): from 2 s (5×5×5 k-mesh) to 2 s (8×8×8 k-mesh) on 4 vCPUs (Intel Xeon), summing to 8 s.", "Together these used 3.1 vCPU-minutes."]}}